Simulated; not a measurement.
{"formula": "Tl2Cd2(SO4)3", "space_group": "P2_13", "property": "the elastic constants, and the bulk, shear and Young's moduli", "method": {"name": "small strains, starting from the crystal as relaxed in AM05", "program": "VASP 6.6.1", "run_in": "AM05", "as_run": ["VASP strained the relaxed crystal, in AM05."], "in_general": "The cell is strained slightly along each independent direction, its atoms are relaxed, and the elastic constants are read from the stresses, in the ground state's own method and magnetic order. The moduli are Hill's means for a dense polycrystal at 0 K. They say how a perfect crystal gives at first, and nothing of when it yields or breaks. Our DFT code, VASP or ABINIT gives the forces and stresses, and our own scripts fit the constants to them. Outside our DFT code they also relax the atoms, and they correct VASP's stress for its cutoff."}, "notes": ["VASP strained the relaxed crystal, in AM05."], "structure": {"cell": {"a": 10.487}, "sites": [["Tl", "4a", 0.0529, 0.0529, 0.0529], ["Tl", "4a", 0.8167, 0.8167, 0.8167], ["Cd", "4a", 0.3301, 0.3301, 0.3301], ["Cd", "4a", 0.5872, 0.5872, 0.5872], ["S", "12b", 0.014, 0.2254, 0.3749], ["O", "12b", -0.0091, 0.5929, 0.1782], ["O", "12b", 0.0132, 0.0718, 0.7366], ["O", "12b", 0.0305, 0.8159, 0.2238], ["O", "12b", 0.084, 0.8537, 0.7566]], "relaxed_in": "AM05", "starting_structure": "a measured one from the Crystallography Open Database"}, "values": {"bulk_modulus_in_GPa": null, "shear_modulus_in_GPa": null, "Young's_modulus_in_GPa": null}, "notes_on_the_results": {"notes": ["Stiffness: no result. A strained cell's calculation didn't finish."]}, "run_times": {"this_calculation": ["The learned potential PET-OMat, finite-difference Hessian to precondition DFT's relaxation (76 atoms): 50 s on 4 vCPUs (AMD EPYC).", "VASP, AM05 relaxation in a fixed cell for the elastic constants, unfinished (76 atoms, 3×3×3 k-mesh): 10 h on 32 vCPUs (Intel Xeon).", "Together these used 320 vCPU-hours."]}}